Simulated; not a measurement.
{"formula": "RbNpH2Cl8", "space_group": "P-1", "property": "altermagnetism and spin splitting", "method": {"name": "r²SCAN+rVV10", "program": "dft", "known_error": "Its classing of a given order agreed with a second analysis for all 137 antiferromagnets in our tests, so it is as sure as the calculated order and structure."}, "notes": ["These values belong to the calculated collinear order, which may well not be the real one, and another order would have others.", "The values leave out spin–orbit coupling.", "The remaining notes are on the crystal's structure and ground state.", "A partly filled 5f shell has several states in r²SCAN, and a calculation can end in one that is up to 0.1 eV per atom above the lowest, with another gap and another ranking of the magnetic orders.", "The moments on neptunium are the spins alone, without the orbital moment, which opposes the spin and is usually as large or larger. The real moments on neptunium, and their order, may be quite different, or they may vanish.", "r²SCAN puts the filled 5f levels of neptunium too high and the empty ones too low, so the real gap may be much wider than r²SCAN's, as it was by 1.5 to 2 eV in our tests of three dioxides.", "With spin–orbit coupling a gap in r²SCAN+rVV10 is usually too narrow, so it needn't be nearer the real one than the gap without.", "r²SCAN+rVV10 can choose the wrong magnetic order, or give one to a crystal that really has none."], "caution": "The crystal's structure or ground state is in some doubt; see the notes after the results.", "values": {"is_altermagnet": false, "largest_spin_moment_within_a_sphere_μB": 2.14}, "structure": {"cell": {"a": 6.371, "b": 6.207, "c": 9.098, "alpha": 79.54, "beta": 74.58, "gamma": 78.13}, "sites": [["Rb", "1a", 0, 0, 0], ["Np", "1b", 0, 0, 0.5], ["H", "2i", 0.3025, 0.5309, 0.7309], ["Cl", "2i", 0.2554, 0.0871, 0.6416], ["Cl", "2i", 0.2447, 0.6322, 0.4692], ["Cl", "2i", 0.2277, 0.1618, 0.2459], ["Cl", "2i", 0.2946, 0.4824, 0.8769]], "relaxed_in": "r²SCAN+rVV10", "starting_structure": "a calculated one from the Alexandria database"}, "ground_state": {"method": "r²SCAN+rVV10", "program": "dft", "energy_above_hull_meV_per_atom": 24, "magnetic_order": "antiferromagnetic"}, "notes_on_the_results": {"notes": ["In the calculated order, spins are opposed in all of the Np–Np pairs at 6.21 Å and in all at 6.37 Å. The real crystal's pattern can be another.", "It isn't an altermagnet, since a translation takes one spin's atoms to the other's, which makes the two spins' bands the same at every k-point. None of the orders that were searched is one.", "The remaining notes are on the crystal's structure and ground state.", "The crystal's relaxation moved far from the starting structure."]}}